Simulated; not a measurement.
{"formula": "Zr2ON2", "space_group": "P1", "property": "point defect", "of": {"defect": "Si on N's site", "site": ["N", "1a", 0.4851, 0.7976, 0.5154]}, "method": {"name": "HSE06 supercell at one k-point, with the atoms held where r²SCAN left them after a search in PBEsol, and corrected for its size", "program": "VASP 6.6.1, with our DFT code for the band gap and the permittivities, and pydefect 0.10.1 for the correction"}, "notes": ["Charges from +3 to −1 were calculated, in a supercell of 80 atoms whose images lie 10.1 Å apart. There, at one mean-value k-point, away from Γ, VASP relaxed 18 defect structures with PBEsol, and then, with r²SCAN, the best at each charge that the defect held. A relaxation stops, often at its first step in the second functional, once it is predicted to gain under 4 meV more in the first or 8 meV in the second, and that gain is counted. One that runs out of steps may have up to 50 meV left. The size correction (after Kumagai and Oba) uses a static permittivity of 26 to 30 by axis. Of three sites it is on the one that is lowest at a charge of −1, by 0.25 and 0.65 eV in PBEsol. Its other charges were started only there, and on another site its levels may differ. Of the 16 sites that N has, only three were calculated.", "The remaining notes are on the crystal's structure and ground state.", "The gap in r²SCAN is typically 20 to 30% too narrow, by our tests."], "caution": "Some of these results are doubtful; see the notes after them.", "structure": {"cell": {"a": 8.784, "b": 8.788, "c": 8.79, "alpha": 109.63, "beta": 109.41, "gamma": 109.35}, "sites": [["Zr", "1a", 0, 0, 0], ["Zr", "1a", 0.0012, 0.4944, 0.5106], ["Zr", "1a", 0.0302, 0.2719, 0.8198], ["Zr", "1a", 0.21, 0.2385, 0.5383], ["Zr", "1a", 0.2387, 0.0142, 0.7858], ["Zr", "1a", 0.2442, 0.5279, 0.2992], ["Zr", "1a", 0.2882, 0.8159, 0.0389], ["Zr", "1a", 0.4627, 0.7696, 0.749], ["Zr", "1a", 0.4892, 0.0564, 0.5672], ["Zr", "1a", 0.5119, 0.5708, 0.0764], ["Zr", "1a", 0.529, 0.2729, 0.3287], ["Zr", "1a", 0.7157, 0.7443, 0.5426], ["Zr", "1a", 0.7391, 0.5291, 0.7797], ["Zr", "1a", 0.7413, 0.0186, 0.2923], ["Zr", "1a", 0.7876, 0.3154, 0.0439], ["Zr", "1a", 0.9616, 0.7697, 0.2564], ["O", "1a", 0.0242, 0.7512, 0.0315], ["O", "1a", 0.2342, 0.5567, 0.0456], ["O", "1a", 0.2908, 0.3005, 0.824], ["O", "1a", 0.4725, 0.4809, 0.2714], ["O", "1a", 0.5227, 0.0641, 0.8366], ["O", "1a", 0.7342, 0.2477, 0.2363], ["O", "1a", 0.7813, 0.2852, 0.7797], ["O", "1a", 0.9894, 0.0372, 0.2551], ["N", "1a", 0.0071, 0.2542, 0.0601], ["N", "1a", 0.0186, 0.5684, 0.2999], ["N", "1a", 0.2052, 0.7559, 0.7557], ["N", "1a", 0.2159, 0.9833, 0.5178], ["N", "1a", 0.2618, 0.49, 0.5256], ["N", "1a", 0.2816, 0.0721, 0.0606], ["N", "1a", 0.4769, 0.3012, 0.5524], ["N", "1a", 0.4851, 0.7976, 0.5154], ["N", "1a", 0.5129, 0.0191, 0.324], ["N", "1a", 0.5205, 0.7866, 0.0185], ["N", "1a", 0.7003, 0.5104, 0.012], ["N", "1a", 0.72, 0.7672, 0.8053], ["N", "1a", 0.7611, 0.7989, 0.3323], ["N", "1a", 0.7878, 0.5335, 0.556], ["N", "1a", 0.974, 0.2637, 0.5613], ["N", "1a", 0.9777, 0.9957, 0.742]], "relaxed_in": "r²SCAN", "starting_structure": "a calculated one from the Materials Project"}, "values": {"host_band_gap_eV": 2.65, "stable_charges": [3, 1, 0], "further_charges_may_be_stable": true, "transition_levels": [{"charges": "+3/+1", "above_valence_band_eV": 1.93, "below_conduction_band_eV": 0.72}, {"charges": "+1/0", "above_valence_band_eV": 2.63, "below_conduction_band_eV": 0.02}]}, "ground_state": {"method": "r²SCAN", "program": "our DFT code", "energy_above_hull_meV_per_atom": 0, "magnetic_order": "none"}, "notes_on_the_results": {"notes": ["VASP then ran HSE06 on five of the defect's structures and on the perfect cell, with the atoms held. Those are the states that were stable in r²SCAN or might become so, and the hybrid hasn't tested any other charge. The valence-band top is the perfect cell's highest level, moved by r²SCAN's step from its k-point to the true top, and the gap of 2.6 eV is HSE06's by our DFT code.", "As the Fermi level rises through the gap, the defect's charge goes from +3 to +1, then 0. (+3/+1) lies 1.93 eV above the valence-band top and 0.72 eV below the conduction-band bottom. It takes more than one electron at once (negative U), and there the charge +2 lies 0.43 eV higher. (+1/0) lies 2.63 eV above the valence-band top and 0.02 eV below the conduction-band bottom. No negative state was found to be stable in the gap (though the crossing (0/−1) lies only 0.09 eV inside the conduction band).", "Counting from the valence-band top, the study from r²SCAN's energies, in the same gap, has (+3/+1) at 1.86 eV; (+1/0) at 2.54 eV.", "At a charge of 0, with one unpaired electron and 39% of the atoms' spin on two Zr, it has 1 N at 1.84 Å, where N had 4 Zr at 2.15 to 2.21 Å (of which 4 Zr are now 2.45 to 3.43 Å away), and lies 1.2 Å off the site. At a charge of +1, it has 1 N at 1.82 Å, where N had 4 Zr at 2.15 to 2.21 Å (of which 4 Zr are now 2.45 to 3.49 Å away), and lies 1.2 Å off the site. At a charge of +3, it has 2 N at 1.77 to 1.85 Å, where N had 4 Zr at 2.15 to 2.21 Å (of which 4 Zr are now 2.66 to 3.92 Å away), and lies 1.6 Å off the site.", "No charge more positive than +3 was calculated, though it may reach one, so a level may be missing. Only the nearest neighbours are listed, so longer bonds may be left out.", "HSE06 often makes so wide a gap too narrow, by a few tenths of an eV or, in the widest, by over 2 eV, so levels may lie further from one edge or both than is given, and one just inside the true gap may be missed.", "Another form of this crystal is 2 meV per atom lower, so this one may be unstable to a distortion that this supercell can't hold."], "on_the_method": {"known_error": "Only two deep acceptors' levels were checked, which were 0.06 and 0.13 eV deeper than measured."}}, "run_times": {"this_property": ["Our DFT code, r²SCAN single point (40 atoms, 3×3×3 k-mesh): 23 s on 16 vCPUs (Intel Xeon).", "Our DFT code, HSE06 single point with band energies (40 atoms, 3×3×3 k-mesh, bands at 2 k-points): 7.7 min on 32 vCPUs (Intel Xeon).", "Our DFT code, r²SCAN single point with band energies (40 atoms, 48 k-points, bands at 4 k-points): 19 s on 16 vCPUs (Intel Xeon).", "Our DFT code, r²SCAN DFPT Γ-point phonons, permittivity and Born charges with their ground state (40 atoms, 3×3×3 k-mesh, further k-points of its own for the field's response): 8.4 min on 16 vCPUs (Intel Xeon).", "pydefect, finite-size charge corrections, 24 runs: 2 to 3 s each on 4 vCPUs, summing to 54 s.", "Its runs, timed or not, include those on the perfect crystal, and the semilocal search for the defect's structures."]}}